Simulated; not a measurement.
{"formula": "Au3InTiTe4", "space_group": "P-43m", "property": "Raman spectrum", "method": {"name": "harmonic modes at Γ, from force constants by displacements in r²SCAN+rVV10, and Born charges and Raman tensors by perturbation theory in r²SCAN, with Placzek's formula for a powder's areas at 532 nm and 300 K, off resonance", "program": "The DFT code, with our own scripts for the modes, their symmetries and their areas", "known_error": "In our tests on 40 insulators, half of 110 measured Raman lines were met within 1.4%, and nine in ten within 7%; the line of largest area was the one that is measured strongest in 8 of 10 crystals (whose spectra we took from memory), and no efficiency was set against a measured one."}, "notes": ["Strongest means of largest area. Widths aren't calculated, and a narrow line may stand taller.", "Only a few kinds of bond are examined in naming a mode's motion, so it may also stretch others.", "Polar modes are given at their transverse frequencies, with only the Raman area that is scattered within about 15 cm⁻¹ of those. Their longitudinal and oblique waves scatter at other frequencies, and are left out of the lines, the total and the shares.", "Stability away from Γ wasn't calculated.", "The values leave out spin–orbit coupling.", "The remaining notes are on the crystal's structure and ground state.", "Without spin–orbit coupling, a narrow gap in r²SCAN+rVV10 of a compound of Sb, Te, Hg or Tl can be too wide as well as too narrow."], "caution": "Some of these results are doubtful; see the notes after them.", "structure": {"cell": {"a": 6.53}, "sites": [["Au", "3c", 0, 0.5, 0.5], ["In", "1a", 0, 0, 0], ["Ti", "1b", 0.5, 0.5, 0.5], ["Te", "4e", 0.2669, 0.2669, 0.2669]], "relaxed_in": "r²SCAN+rVV10", "starting_structure": "a calculated one from the Open Quantum Materials Database"}, "values": {"lines_allowed_by_symmetry": 7, "strongest_line_cm-1": 165, "strongest_line_percent_of_area": 53, "strongest_line_efficiency_1e-9_per_cm_per_sr": 48000, "total_efficiency_1e-9_per_cm_per_sr": 90000, "lines": [{"frequency_cm-1": 33, "symmetry": "T2", "area_percent_of_strongest": null, "kinetic_energy_and_motion": "Au 39%, In 31%, Te 27%"}, {"frequency_cm-1": 71, "symmetry": "T2", "area_percent_of_strongest": 10, "kinetic_energy_and_motion": "Au 81%"}, {"frequency_cm-1": 103, "symmetry": "T2", "area_percent_of_strongest": 54, "kinetic_energy_and_motion": "Te 45%, In 28%, Au 23%; stretches Au–Te"}, {"frequency_cm-1": 126, "symmetry": "E", "area_percent_of_strongest": 8, "kinetic_energy_and_motion": "Te 100%; stretches Au–Te"}, {"frequency_cm-1": 133, "symmetry": "T2", "area_percent_of_strongest": 15, "kinetic_energy_and_motion": "Te 63%, In 21%; stretches Au–Te"}, {"frequency_cm-1": 165, "symmetry": "A1", "area_percent_of_strongest": 100, "kinetic_energy_and_motion": "Te 100%"}, {"frequency_cm-1": 262, "symmetry": "T2", "area_percent_of_strongest": 2, "kinetic_energy_and_motion": "Ti 80%, Te 20%; stretches Ti–Te"}], "optical_modes_by_where_symmetry_allows_them": {"Raman": "A1 + E", "Raman and infrared": "5T2", "neither Raman nor infrared": "2T1"}, "mean_electronic_permittivity": 12.73}, "ground_state": {"method": "r²SCAN+rVV10", "program": "dft", "energy_above_hull_meV_per_atom": 205, "magnetic_order": "none"}, "notes_on_the_results": {"notes": ["Its lines under 50 cm⁻¹ aren't counted among the strongest, in the shares or in the efficiencies. They lie close to the laser's own line, and their areas go nearly as the inverse square of an unsure frequency. As calculated, and in percent of the strongest line above 50 cm⁻¹, the area is 1 at 33 cm⁻¹.", "In the vibration at 165 cm⁻¹, with the largest move of an atom taken as 0.1 Å, the first-order changes of length include +0.10 Å for Ti–Te (2.64 Å long), +0.03 Å for Au–Te (2.77 Å long) and −0.10 Å for In–Te (3.02 Å long).", "With a least direct gap of only 1.33 eV in r²SCAN+rVV10, the Raman strengths are rough, and in our test a gap of 1.2 eV gave ZnO the wrong strongest line. They grow fast as a gap narrows, so any error in the gap shows in them, and a laser of 2.33 eV that is near the real gap, or above it, gives other strengths, by resonance.", "The remaining notes are on the crystal's structure and ground state.", "In a separate calculation of its elastic constants at 0 K, a strain lowered the structure's energy, so it came out mechanically unstable. These values are for it undistorted."]}, "run_times": {"this_property": ["r²SCAN+rVV10 finite-difference Γ-point phonons with their ground state (9 atoms, 5×5×5 k-mesh): 64 s on 16 vCPUs (Intel Xeon).", "r²SCAN DFPT permittivity and Born charges with their ground state (9 atoms, 5×5×5 k-mesh, further k-points of its own for the field's response): 16 s on 16 vCPUs (Intel Xeon).", "r²SCAN DFPT Raman tensors and χ⁽²⁾ with their ground state (9 atoms, 4×4×4 k-mesh, further k-points of its own for the field's response): 4.5 min on 16 vCPUs (Intel Xeon).", "Together these used 94 vCPU-minutes."]}}